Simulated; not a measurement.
{"subject": "Diffusion of one N adatom on bare TaC(100)", "series": ["Adatoms on bare TaC(100), in which the adatom changes", "N adatoms on bare faces of compounds and semiconductors, in which the substrate changes"], "substrate": "The cell has Ta₃₆C₃₆ and one adatom, in 9.45 × 9.45 Å at 90°, and is 22.2 Å high. The slab was cut from the bulk crystal, with 4 atomic layers. The lowest 2 are held at the bulk's places. Its lattice constants are r²SCAN+rVV10's. The clean slab was relaxed in each semilocal method, also from one random shake, which found nothing lower by over 0.02 eV.", "method": {"r²SCAN+rVV10": "Plane-wave PAW in the DFT code, with a cutoff of 510 eV (the middle of a smooth one), 4 × 4 k-points shifted off Γ, Gaussian smearing of 0.15 eV extrapolated to zero, and a dipole correction. Sites and saddles were run without spin, unless a test of each found a lower magnetic state. Each site and saddle is converged to 0.03 eV/Å on DFT's own forces, and each saddle's DFT curvature along its path is negative or nearly zero, unless a doubt says otherwise. Forces had an SCF tolerance of 1e-6 eV an atom, which is looser than the default. Each energy had the default, and the program's search for lower electronic states.", "rev-vdW-DF2": "Converged in the same way in the same cell, with a cutoff of 510 eV. Its points began at r²SCAN+rVV10's, and it had no search of its own for other sites or paths.", "RPBE": "Converged in the same way in the same cell, with a cutoff of 510 eV. Its points began at r²SCAN+rVV10's, and it had no search of its own for other sites or paths.", "search": "The learned potential PET-MAD-S v1.6.0, corrected to this case's 24 r²SCAN+rVV10 points, proposed the structures. From 6 unlike places it found 2 sites and traced 3 paths between sites. Exchange with the surface's atoms isn't covered. Every energy here is DFT's, but which sites a saddle joins, and the stability of each point in other directions, rest on that corrected potential.", "left_out": "The energies have no zero-point or thermal part, and no spin–orbit coupling. The cell is neutral, and the surface has no defects but those named."}, "known_errors": ["Against 87 measured barriers on flat faces, mostly of metals, r²SCAN+rVV10's median error is 26% (0.08 eV), more often too high than too low, which misses our mark of 20%. Between cases that share an adatom or a substrate and differ by over 0.1 eV, it has the right order in 169 of 186 pairs, with a mean error of 47% of the mean difference. The measurements have errors too, and those of different laboratories sometimes differ severalfold. Only 9 of them aren't on metals (Ge(001), Si(001), TiO2(110), graphene), and there the median error is 31% (0.09 eV), or 26% in PBEsol.", "Against 26 measured adsorption energies of metal atoms, nearly all on metals, r²SCAN+rVV10's median error is 26% (0.53 eV; always guessing the measured median gives 15%), and it binds too strongly in 21. That misses our mark of 10%.", "A harder search from other starts, begun on another potential, was made for 19 random cases of this sort (4 slower ones, on the less symmetric faces above all, had not ended, and may do worse). It changed 1 of 18 barriers by over 0.03 eV (+0.12 eV), and 3 more had a value in only one of the searches. Rearranged structures are only met by chance, and it met one over 0.1 eV below the usual search's lowest in 4 of those cases. In one its lowest site was 0.1 eV (3%) lower.", "Thicker or wider slabs of this sort weren't tried with an adatom."], "meanings": "An adsorption energy is from the clean slab and the free atom, and is negative where the atom binds. A barrier for hopping is the highest saddle on the lowest route that was found from the adatom's lowest site to a copy of it, less that site's energy. A structure counts as rearranged, and not as a site, if an atom of the slab has left its place, or if the adatom lies over 2 Å below where it would touch the slab from above (by covalent radii).", "energies_eV": {"barrier for hopping, in the easiest direction": {"r²SCAN+rVV10": 1.391, "rev-vdW-DF2": 1.353, "RPBE": 1.418}, "adsorption energy": {"r²SCAN+rVV10": -5.096, "rev-vdW-DF2": -5.414, "RPBE": -5.01}}, "agreement_between_methods": ["The barrier for hopping spans 0.065 eV among these 3 methods, or 5% of their mean size.", "The adsorption energy spans 0.404 eV among these 3 methods, or 8% of their mean size.", "They agree on the sign of each energy that more than one of them gives."], "rates_per_second": {"about": "At 25, 100, 250 and 400 °C, for crossing one copy of that saddle from the site that its barrier counts from, by transition-state theory with no tunnelling or recrossing. Every method takes r²SCAN+rVV10's prefactors, which treat the adatom alone, on a held slab, as a quantum harmonic oscillator. The prefactors haven't been checked against measurements, and an error of 0.1 eV in a barrier changes a rate 49-fold at 25 °C and 5.6-fold at 400 °C.", "hopping, in the easiest direction": {"prefactor": "3.2e13, 2.7e13, 2.3e13, 2.1e13 (from vibrations of 12.9, 14.0 and 26.4 THz at the site, and 14.9 and 17.0 THz across the saddle)", "r²SCAN+rVV10": "9.7e-11, 4.3e-6, 9.0e-1, 8.1e2", "rev-vdW-DF2": "4.3e-10, 1.4e-5, 2.1e0, 1.6e3", "RPBE": "3.4e-11, 1.9e-6, 4.9e-1, 5.1e2", "fastest_over_slowest": "13, 7.5, 4.2, 3.1"}}, "routes_in_r²SCAN+rVV10": {"barrier for hopping, in the easiest direction": "Routes of this height span the whole plane. On the corrected potential one of them has 3 moves, of 1.4, 1.4 and 1.2 Å, and advances by (3.1, 0.0) Å."}, "sites_and_saddles_in_r²SCAN+rVV10": {"lowest site": {"nearest_neighbours_A": "1 C at 1.32, 2 Ta at 2.15", "height_over_the_clean_slab's_outermost_atom_A": 1.18, "most_displaced_atom_of_the_slab": "C, by 0.51 Å", "adatom's_Bader_charge_e": -1.37, "adatom's_Hirshfeld_moment_muB": 0.0, "change_in_the_work_function_eV": 0.33, "atoms_around_the_adatom_A": "N 0.00 0.00 0.00; C -1.13 0.00 -0.69; Ta 0.63 -1.61 -1.28; Ta 0.63 1.61 -1.28; C 2.25 0.00 -1.28; Ta -2.62 1.59 -1.35; Ta -2.62 -1.59 -1.35; C -0.98 3.15 -1.16; C -0.98 -3.15 -1.16; Ta -0.95 0.00 -3.53; C 0.60 1.59 -3.42; C 0.60 -1.59 -3.42; C 2.16 -3.15 -1.17; C 2.16 3.15 -1.17; Ta 2.10 0.00 -3.47"}, "saddle of the hop": {"energy_over_the_lowest_site_eV": 1.391, "nearest_neighbours_A": "2 Ta at 2.00", "height_over_the_clean_slab's_outermost_atom_A": 1.22, "most_displaced_atom_of_the_slab": "C, by 0.16 Å", "adatom's_Bader_charge_e": -1.09, "adatom's_Hirshfeld_moment_muB": 0.0, "change_in_the_work_function_eV": 0.38, "adatom's_rough_share_of_the_motion_along_the_path": 0.87, "atoms_around_the_adatom_A": "N 0.00 0.00 0.00; Ta 0.00 1.55 -1.26; Ta 0.00 -1.55 -1.26; C -1.72 0.00 -1.29; C 1.72 0.00 -1.29; C -1.57 -3.14 -1.22; C 1.57 -3.14 -1.22; C -1.57 3.15 -1.22; C 1.57 3.15 -1.22; Ta 1.54 0.00 -3.46; Ta -1.54 0.00 -3.46; C 0.00 -1.58 -3.46; C 0.00 1.58 -3.46; Ta -3.18 -1.58 -1.41; Ta -3.18 1.58 -1.41; Ta 3.18 -1.58 -1.41; Ta 3.18 1.58 -1.41"}}, "clean_surface": {"work_function_eV": {"r²SCAN+rVV10": 3.59, "rev-vdW-DF2": 3.88, "RPBE": 3.41}, "top_layer's_d_band_centre_from_the_Fermi_level_eV": {"r²SCAN+rVV10": {"Ta": 0.7}}}, "free_atom": {"moment_muB": {"r²SCAN+rVV10": 3.0, "rev-vdW-DF2": 3.0, "RPBE": 3.0}}, "run_times": ["r²SCAN+rVV10 relaxation of a clean slab (72 atoms): 499 s on 16 vCPUs (AMD EPYC).", "search for sites and paths on the learned potential PET-MAD-S v1.6.0 (73 atoms): 96 s on 8 vCPUs (Intel Xeon).", "r²SCAN+rVV10 single points that steer the search in the DFT code, 3 runs (73 atoms): 84 to 382 s each on 16 vCPUs (AMD EPYC, AMD EPYC 9755, Intel Xeon 6975P-C).", "search for sites and paths on the learned potential PET-MAD-S v1.6.0, corrected to the DFT points so far, 2 runs (73 atoms): 145 to 273 s each on 8 vCPUs (AMD EPYC, Intel Xeon).", "r²SCAN+rVV10 points that settle a minimum, and its search for lower states, in the DFT code, 2 runs (73 atoms): 1,789 to 2,208 s each on 16 vCPUs (Intel Xeon).", "r²SCAN+rVV10 points that settle a saddle, and its search for lower states, in the DFT code (73 atoms): 2,466 s on 16 vCPUs (Intel Xeon).", "r²SCAN+rVV10 single point of a clean slab, with the search for lower states, in the DFT code (72 atoms): 464 s on 16 vCPUs (AMD EPYC).", "r²SCAN+rVV10 states of a free atom in the DFT code (1 atoms): 41 s on 8 vCPUs (AMD EPYC).", "r²SCAN+rVV10 single points for the adatom's vibrations in the DFT code, 2 runs (73 atoms): 644 to 650 s each on 16 vCPUs (AMD EPYC 9755, Intel Xeon 6975P-C).", "rev-vdW-DF2 relaxation of a clean slab, 2 runs (72 atoms): 44 to 298 s each on 16 vCPUs (AMD EPYC).", "rev-vdW-DF2 single point of a clean slab, with the search for lower states, in the DFT code (72 atoms): 810 s on 16 vCPUs (AMD EPYC 9755).", "rev-vdW-DF2 states of a free atom in the DFT code (1 atoms): 34 s on 8 vCPUs (AMD EPYC).", "rev-vdW-DF2 points that settle a minimum, and its search for lower states, in the DFT code (73 atoms): 619 s on 16 vCPUs (Intel Xeon).", "rev-vdW-DF2 points that settle a saddle, and its search for lower states, in the DFT code (73 atoms): 1,078 s on 16 vCPUs (Intel Xeon).", "RPBE relaxation of a clean slab, 2 runs (72 atoms): 25 to 300 s each on 16 vCPUs (AMD EPYC).", "RPBE single point of a clean slab, with the search for lower states, in the DFT code (72 atoms): 546 s on 16 vCPUs (Intel Xeon 6975P-C).", "RPBE states of a free atom in the DFT code (1 atoms): 16 s on 8 vCPUs (AMD EPYC).", "RPBE points that settle a minimum, and its search for lower states, in the DFT code (73 atoms): 682 s on 16 vCPUs (AMD EPYC).", "RPBE points that settle a saddle, and its search for lower states, in the DFT code (73 atoms): 599 s on 16 vCPUs (Intel Xeon)."]}